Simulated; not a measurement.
{"formula": "Cs4Y3UTe8", "space_group": "R-3m", "property": "Bader charges", "method": {"name": "r²SCAN+rVV10, with Bader's analysis of the density", "program": "our DFT code", "known_error": "In our tests on over 100 crystals, our DFT code's and VASP's mean charges of an element differed by 0.01 e in the median, and by about 0.3 e at most, in perchlorates, where our DFT code's match a calculation with all the electrons."}, "notes": ["A Bader charge is not an oxidation state: in a salt it's usually smaller, and in an alloy it also counts how the atoms share the space.", "Our own script averages the atoms' charges, and gives any maximum of the density on a bond between two like atoms of a non-metal or metalloid to those atoms.", "The values leave out spin–orbit coupling.", "The remaining notes are on the crystal's structure and ground state.", "A partly filled 5f shell has several states in r²SCAN, and a calculation can end in one that is up to 0.1 eV per atom above the lowest, with another gap and another ranking of the magnetic orders.", "The ground state's moments on uranium are the spins alone, without the orbital moments that spin–orbit coupling brings. The real moments on uranium, and their order, may be quite different, or they may vanish.", "The ground state's two gaps alone don't show whether spin–orbit coupling has inverted the bands.", "With spin–orbit coupling a gap in r²SCAN+rVV10 is usually too narrow, unless the bands are inverted, so it needn't be nearer the real one than the gap without.", "r²SCAN+rVV10 can choose the wrong magnetic order, or give one to a crystal that really has none."], "caution": "The crystal's structure or ground state is in some doubt; see the notes after the results.", "structure": {"cell": {"a": 9.077, "c": 26.589}, "sites": [["Cs", "3a", 0, 0, 0], ["Cs", "9e", 0.5, 0, 0], ["Y", "9d", 0.5, 0, 0.5], ["U", "3b", 0, 0, 0.5], ["Te", "6c", 0, 0, 0.2303], ["Te", "18h", 0.1634, 0.8366, 0.1022]], "relaxed_in": "r²SCAN+rVV10", "starting_structure": "a calculated one from the Alexandria database"}, "values": {"mean_charges_e": {"Cs": 0.75, "Y": 1.89, "U": 1.72, "Te": -1.3}, "mean_basin_volumes_Å3": {"Cs": 40.1, "Y": 16.9, "U": 24.5, "Te": 49.6}}, "ground_state": {"method": "r²SCAN+rVV10", "program": "our DFT code", "energy_above_hull_meV_per_atom": 0, "magnetic_order": "ferromagnetic", "kind_of_order_is_decided_in_this_method": false}, "notes_on_the_results": {"notes": ["The remaining notes are on the crystal's structure and ground state.", "The magnetic order is undecided, since the lowest states are too close to rank with confidence. The spins lie 9.1 Å or more apart and hardly couple, so they would be paramagnetic at all but the lowest temperatures.", "The gap depends on the order: in r²SCAN+rVV10 and on the same k-points, another state, with opposed spins and no net moment, has a gap that is 0.05 eV wider.", "In r²SCAN+rVV10, a gap as narrow as this crystal's is often half the real one, or less."]}, "run_times": {"this_property": ["Our DFT code, r²SCAN+rVV10 single point with Bader charges (16 atoms, 4×4×4 k-mesh, spin-polarised): 78 s on 16 vCPUs (Intel Xeon)."]}}